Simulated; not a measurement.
{"material": "amorphous SiO₂/largely crystalline HfO₂ with an oxide layer of 75% Ge and 25% Pa", "family": "dipole layers between amorphous silica and largely crystalline hafnia", "design": {"dopant": "Pa", "codopant": "Ge", "share": 75}, "added_cations_1e14_per_cm2": {"Ge": 5.44, "Pa": 1.81}, "method": "Learned potentials made this structure. NEP89 quenched the two films, and PET-MAD relaxed them, and then, with every mass set to 25 u, melted the middle of the stack at 5000 K, held it at 3200 K for 4.5 ps, cooled it to 1400 K in 9 ps and then to 100 K, and relaxed it. r²SCAN at 500 eV (PAW, Γ point, dipole correction) then relaxed it for up to 12 steps, towards 0.12 eV/Å. Atoms tagged 0 stayed where the potentials put them, and those tagged 2 moved as one body. The undoped stacks' and crystalline oxides' values were calculated beforehand in the DFT code, with the same PAW files. A threshold shift is the vacuum step of a blank, which is the same stack with a layer of HfO₂, less this stack's.", "check_against_measurements": "This method missed its check: for six elements, differences between mean shifts were 0.32 V off, where 0.25 was allowed and predicting no change gives 0.44. That supports a large change's direction, and not its size. The other quantities are unchecked. No measured shift was compared for Ge. No measured shift was compared for Pa.", "limits": "There is no silicon channel, gate metal or fixed charge, and the layer was put at the interface by hand. The potentials have no explicit long-range electrostatics. PET-MAD's energies favour large dipoles more than r²SCAN's do, so it probably exaggerates differences between layers. The slab's free faces can set its gap. The melt's height is fixed by an assumed volume for each oxide, which the added thickness mostly repeats.", "note": "This is one small glass. Its step scatters from glass to glass by 0.6 to 1.2 V, depending on the layer, so only the mean of many is a prediction. A state's shares are as the DFT code divides it among the atoms, and another division would give other shares.", "zero_of_the_shifts": "The blank only adds HfO₂ to HfO₂, which should shift nothing, yet its vacuum step lies 0.26 ± 0.05 V from that of the stack with no layer, for an unknown cause. So the zero of these shifts is unsure by about that much, and those from the blank were mostly more negative than the measured ones. This layer's mean shift is negative from the blank and positive from the stack with no layer, so the calculation doesn't show which way it moves a threshold.", "threshold_shift_of_all_cells_V": {"mean": -0.126, "standard_error": 0.066, "cells": 125, "mean_from_the_stack_with_no_layer": 0.135}, "r2SCAN": {"vacuum_step_hafnia_less_silica_eV": -1.024, "slab_gap_eV": 2.686, "highest_filled_state_shares": {"O": 0.95, "Si": 0.0, "Hf": 0.05, "Ge": 0.0, "Pa": 0.0}, "lowest_empty_state_shares": {"O": 0.1, "Si": 0.0, "Hf": 0.0, "Ge": 0.0, "Pa": 0.89}, "threshold_shift_V": -1.362, "largest_force_left_eV_per_angstrom": 0.705, "dopants": {"Ge": {"effective_coordination_number": 3.94, "oxygen_bond_angstrom": 1.757, "share_of_its_oxygens_on_Si": 0.26, "share_of_its_oxygens_on_Hf": 0.7}, "Pa": {"effective_coordination_number": 4.69, "oxygen_bond_angstrom": 2.135, "share_of_its_oxygens_on_Si": 0.67, "share_of_its_oxygens_on_Hf": 0.11}}, "Si_O_Si_bridges": 40, "oxygens_on_one_Si": 16, "O_O_bonds": 0}, "structure_from_the_learned_potentials": {"cell_angstrom": [10.5, 10.5, 29.0], "elements": "O Si Si Si O O O Si O O O Si Si O Si O Si Si Si O Si O O Si O O O Si Si O O O O O Si O O Si O O Si O O O O Si O O Si O O O O Si O Si O O O Si Si O O Si O O O O O O O O Hf O O Hf O O O O Hf O O Hf Hf O Hf O O O Hf O Hf O O O O O Hf O Hf O O O Hf O O Hf O O Hf Hf O O Hf O O O O Hf Hf O O O O Hf O Hf O O Hf O O O Hf O O O Hf O Hf O O Hf O O Ge O O O O O O Ge O O O Ge O O Ge Ge O O Ge Pa Pa O O", "tags": "1110001111100100011011100101100111000101100000110010101100000111001000012121221112122112221111122121211122121111212222112211112222121122222211211111111111111111111111111", "positions_angstrom": [[6.397, 4.918, 14.132], [4.057, 4.248, 11.448], [6.362, 7.411, 9.07], [1.159, 3.825, 5.879], [6.919, 7.622, 5.895], [6.469, 1.469, 6.116], [9.945, 4.227, 9.822], [8.931, 3.583, 10.924], [9.954, 3.128, 12.099], [5.769, 0.737, 9.88], [8.082, 7.682, 15.699], [8.874, 3.632, 6.204], [10.361, 4.846, 8.38], [3.538, 0.528, 16.347], [3.841, 4.795, 5.683], [1.033, 4.197, 7.466], [7.846, 0.888, 6.794], [7.404, 0.923, 9.906], [4.709, 9.992, 9.824], [4.77, 3.497, 5.284], [6.783, 4.058, 12.795], [1.675, 9.219, 10.327], [6.417, 9.495, 12.457], [8.081, 8.376, 6.779], [1.217, 0.791, 8.116], [7.036, 6.712, 10.331], [1.856, 8.238, 7.297], [4.858, 0.1, 15.509], [0.793, 10.282, 9.384], [8.982, 2.022, 6.498], [10.392, 9.069, 8.748], [0.888, 3.158, 14.264], [2.762, 3.609, 12.181], [7.453, 7.143, 13.212], [2.26, 1.358, 7.013], [3.602, 4.779, 7.282], [3.718, 9.927, 8.506], [0.928, 8.337, 11.513], [2.317, 4.683, 5.091], [7.974, 2.369, 10.379], [2.28, 2.708, 13.459], [7.567, 8.204, 8.338], [1.594, 2.268, 5.864], [10.159, 4.002, 5.253], [4.715, 6.122, 5.361], [6.066, 3.047, 6.167], [3.048, 6.547, 14.493], [5.455, 8.56, 9.769], [0.318, 7.854, 7.772], [0.245, 6.421, 8.546], [4.39, 8.128, 13.104], [8.157, 9.908, 6.237], [8.15, 10.202, 10.667], [4.162, 3.597, 8.224], [5.575, 9.12, 15.586], [3.31, 6.905, 12.926], [7.372, 3.883, 5.643], [3.384, 2.216, 7.825], [7.768, 0.681, 8.379], [3.17, 9.232, 7.13], [5.41, 7.195, 6.371], [4.009, 4.018, 9.809], [5.457, 3.615, 11.976], [4.841, 9.674, 12.684], [5.585, 6.609, 7.886], [2.811, 0.039, 6.237], [4.047, 10.063, 11.314], [9.612, 7.793, 6.651], [8.996, 4.578, 7.527], [4.389, 8.449, 6.439], [5.712, 3.369, 7.739], [10.013, 7.632, 11.154], [4.264, 10.4, 23.481], [5.641, 9.986, 18.229], [5.736, 10.401, 22.096], [6.322, 1.338, 18.412], [2.971, 8.657, 23.853], [8.256, 6.899, 21.901], [10.11, 3.592, 18.174], [7.156, 8.78, 20.26], [3.788, 2.576, 16.53], [8.259, 3.4, 21.903], [10.467, 5.714, 15.925], [4.264, 3.4, 23.483], [6.848, 5.153, 22.387], [8.29, 0.378, 18.078], [3.181, 3.433, 19.775], [5.731, 6.901, 22.094], [0.165, 1.65, 23.904], [0.164, 8.651, 23.906], [8.913, 10.46, 19.959], [1.977, 5.052, 20.244], [8.628, 3.597, 19.724], [7.114, 1.485, 20.216], [4.219, 5.146, 19.009], [3.01, 10.401, 21.895], [5.412, 8.649, 23.909], [4.485, 7.944, 19.767], [9.516, 3.4, 23.484], [1.641, 8.247, 19.978], [1.597, 5.155, 22.382], [1.952, 1.897, 20.263], [3.406, 2.712, 14.593], [10.167, 9.377, 16.618], [1.601, 1.652, 22.38], [0.48, 6.904, 22.091], [7.556, 5.272, 16.546], [6.851, 1.65, 22.389], [8.192, 1.28, 15.65], [9.682, 1.87, 20.14], [8.42, 6.847, 19.798], [0.517, 3.82, 16.319], [5.736, 3.401, 22.097], [7.329, 3.181, 17.996], [1.6, 8.653, 22.379], [0.485, 10.402, 22.09], [0.162, 5.152, 23.906], [5.409, 5.152, 23.909], [9.519, 5.274, 20.148], [5.997, 5.082, 18.091], [9.514, 6.901, 23.483], [8.262, 10.394, 21.903], [6.758, 7.07, 18.383], [9.582, 8.523, 19.878], [4.658, 2.411, 18.727], [0.664, 1.84, 18.736], [3.008, 3.403, 21.899], [9.519, 10.398, 23.483], [8.222, 5.153, 23.857], [8.225, 1.653, 23.858], [0.459, 8.481, 18.31], [2.968, 5.157, 23.853], [1.96, 1.268, 12.788], [9.186, 3.593, 15.238], [6.849, 8.651, 22.387], [3.004, 6.91, 21.897], [0.483, 3.403, 22.091], [2.972, 1.654, 23.852], [4.261, 6.902, 23.482], [5.412, 1.65, 23.909], [2.931, 6.788, 19.7], [9.528, 6.974, 18.012], [8.222, 8.65, 23.859], [7.176, 3.14, 15.717], [7.517, 2.78, 13.571], [2.457, 4.617, 16.285], [9.491, 2.67, 13.748], [4.566, 0.205, 13.892], [4.791, 6.464, 16.581], [6.988, 5.019, 19.984], [2.241, 2.89, 17.91], [5.353, 3.889, 16.52], [0.2, 0.786, 10.531], [8.968, 6.381, 16.448], [1.976, 7.285, 12.132], [0.511, 9.392, 12.677], [0.296, 10.408, 18.94], [3.039, 6.247, 16.261], [2.226, 7.174, 17.582], [4.058, 5.799, 11.993], [5.897, 8.508, 19.037], [9.374, 0.43, 16.57], [0.242, 1.596, 16.678], [5.733, 1.463, 16.107], [0.447, 0.592, 12.296], [6.209, 7.149, 14.913], [7.985, 8.295, 11.564], [9.7, 0.949, 13.481], [7.9, 4.585, 11.72]]}, "structure_after_r2SCAN": {"cell_angstrom": [10.5, 10.5, 29.0], "elements": "O Si Si Si O O O Si O O O Si Si O Si O Si Si Si O Si O O Si O O O Si Si O O O O O Si O O Si O O Si O O O O Si O O Si O O O O Si O Si O O O Si Si O O Si O O O O O O O O Hf O O Hf O O O O Hf O O Hf Hf O Hf O O O Hf O Hf O O O O O Hf O Hf O O O Hf O O Hf O O Hf Hf O O Hf O O O O Hf Hf O O O O Hf O Hf O O Hf O O O Hf O O O Hf O Hf O O Hf O O Ge O O O O O O Ge O O O Ge O O Ge Ge O O Ge Pa Pa O O", "tags": "1110001111100100011011100101100111000101100000110010101100000111001000012121221112122112221111122121211122121111212222112211112222121122222211211111111111111111111111111", "positions_angstrom": [[6.243, 5.296, 13.592], [4.015, 4.041, 11.419], [6.376, 7.389, 9.062], [1.159, 3.825, 5.879], [6.919, 7.622, 5.895], [6.469, 1.469, 6.116], [9.968, 4.176, 9.789], [8.939, 3.547, 10.876], [10.002, 3.31, 12.087], [5.758, 0.707, 9.875], [8.263, 7.355, 15.695], [8.874, 3.632, 6.204], [10.361, 4.846, 8.38], [3.613, 0.246, 16.248], [3.841, 4.795, 5.683], [1.033, 4.197, 7.466], [7.846, 0.888, 6.794], [7.405, 0.846, 9.918], [4.726, 9.943, 9.812], [4.77, 3.497, 5.284], [6.736, 4.059, 12.658], [1.686, 9.235, 10.316], [6.426, 8.891, 12.593], [8.081, 8.376, 6.779], [1.217, 0.791, 8.116], [7.052, 6.712, 10.332], [1.856, 8.238, 7.297], [4.943, -0.197, 15.457], [0.796, 10.284, 9.351], [8.982, 2.022, 6.498], [10.392, 9.069, 8.748], [1.045, 2.874, 14.155], [2.788, 3.199, 12.039], [8.124, 7.101, 13.188], [2.26, 1.358, 7.013], [3.602, 4.779, 7.282], [3.718, 9.927, 8.506], [0.918, 8.202, 11.358], [2.317, 4.683, 5.091], [8.069, 2.242, 10.417], [2.4, 2.326, 13.355], [7.567, 8.204, 8.338], [1.594, 2.268, 5.864], [10.159, 4.002, 5.253], [4.715, 6.122, 5.361], [6.066, 3.047, 6.167], [2.741, 6.313, 14.418], [5.422, 8.51, 9.691], [0.318, 7.854, 7.772], [0.245, 6.421, 8.546], [4.29, 7.882, 13.156], [8.157, 9.908, 6.237], [8.041, 10.107, 10.737], [4.162, 3.597, 8.224], [5.664, 8.844, 15.543], [3.197, 6.693, 12.923], [7.372, 3.883, 5.643], [3.384, 2.216, 7.825], [7.768, 0.681, 8.379], [3.17, 9.232, 7.13], [5.41, 7.195, 6.371], [3.994, 3.976, 9.787], [5.428, 3.438, 11.923], [4.883, 9.345, 12.677], [5.585, 6.609, 7.886], [2.811, 0.039, 6.237], [4.147, 9.882, 11.337], [9.612, 7.793, 6.651], [8.996, 4.578, 7.527], [4.389, 8.449, 6.439], [5.712, 3.369, 7.739], [10.146, 7.33, 10.862], [4.435, 9.942, 23.293], [5.705, 9.593, 18.131], [5.908, 9.943, 21.908], [6.447, 0.91, 18.287], [3.143, 8.199, 23.665], [8.428, 6.441, 21.714], [10.284, 3.176, 18.06], [7.318, 8.345, 20.067], [3.942, 2.293, 16.389], [8.431, 2.942, 21.715], [10.636, 5.287, 15.754], [4.436, 2.942, 23.296], [7.02, 4.695, 22.2], [8.406, -0.109, 17.927], [3.331, 3.019, 19.598], [5.903, 6.443, 21.906], [0.336, 1.192, 23.716], [0.336, 8.193, 23.718], [9.086, 9.982, 19.787], [2.144, 4.612, 20.062], [8.784, 3.144, 19.557], [7.26, 1.068, 20.057], [4.342, 4.741, 18.727], [3.182, 9.943, 21.707], [5.583, 8.191, 23.721], [4.669, 7.471, 19.591], [9.687, 2.942, 23.296], [1.813, 7.819, 19.828], [1.769, 4.697, 22.194], [2.157, 1.442, 20.069], [3.561, 2.348, 14.435], [10.342, 8.927, 16.472], [1.773, 1.194, 22.193], [0.652, 6.445, 21.903], [7.712, 4.879, 16.301], [7.023, 1.192, 22.201], [8.296, 0.75, 15.503], [9.834, 1.404, 19.958], [8.572, 6.383, 19.617], [0.736, 3.429, 16.285], [5.907, 2.943, 21.909], [7.52, 2.707, 17.816], [1.772, 8.195, 22.191], [0.656, 9.944, 21.902], [0.334, 4.694, 23.718], [5.581, 4.694, 23.722], [9.659, 4.816, 20.013], [6.128, 4.744, 17.825], [9.685, 6.443, 23.296], [8.434, 9.936, 21.715], [6.908, 6.686, 18.157], [9.749, 8.052, 19.714], [4.822, 2.069, 18.516], [0.829, 1.369, 18.594], [3.18, 2.945, 21.712], [9.69, 9.94, 23.295], [8.394, 4.695, 23.669], [8.396, 1.195, 23.67], [0.628, 8.025, 18.157], [3.14, 4.698, 23.665], [1.96, 0.868, 12.77], [9.377, 3.124, 15.287], [7.021, 8.193, 22.199], [3.176, 6.452, 21.71], [0.655, 2.945, 21.903], [3.144, 1.195, 23.664], [4.432, 6.444, 23.294], [5.584, 1.192, 23.722], [3.091, 6.357, 19.526], [9.714, 6.478, 17.868], [8.394, 8.192, 23.672], [7.399, 2.609, 15.693], [7.494, 2.956, 13.622], [2.689, 4.234, 16.143], [9.732, 2.633, 13.656], [4.721, -0.064, 13.836], [4.921, 6.147, 16.274], [7.149, 4.6, 19.717], [2.349, 2.521, 17.743], [5.566, 3.532, 16.247], [0.175, 0.776, 10.477], [9.138, 5.956, 16.287], [1.983, 7.279, 12.073], [0.121, 9.18, 12.428], [0.462, 9.946, 18.783], [3.179, 5.902, 16.082], [2.362, 6.756, 17.448], [3.856, 5.551, 11.996], [6.053, 8.094, 18.857], [9.522, -0.036, 16.439], [0.37, 1.15, 16.551], [5.868, 1.082, 16.056], [0.396, 0.407, 12.197], [6.475, 7.078, 14.699], [8.239, 8.131, 11.526], [9.627, 0.945, 13.249], [7.817, 4.519, 11.534]]}, "run_times": ["melt and quench of 2 cells with the learned potential PET-MAD, 64 runs (169 atoms): 3,075 to 6,263 s each on 4 vCPUs (AMD EPYC, Intel Xeon).", "r²SCAN relaxation, 128 runs (169 atoms): 196 to 2,552 s each on 16 vCPUs (AMD EPYC, Intel Xeon).", "HSE06 single point, 4 runs (169 atoms): 433 to 587 s each on 16 vCPUs (AMD EPYC)."]}